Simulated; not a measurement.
{"formula": "BaCa3Mg", "space_group": "Pm-3m", "property": "plasma frequency and Fermi velocity", "method": {"name": "r²SCAN", "program": "The DFT code and BoltzTraP2 26.3.1", "known_error": "In our tests on 28 metals, its plasma frequencies missed the measured ones by 13% in the median and were mostly too high, most of all in the magnets Fe and FeSn, at 1.7 and 2.6 times the measured."}, "notes": ["BoltzTraP2 interpolated the bands from 650 irreducible k-points. The sums over the Fermi surface are at 300 K, without spin–orbit coupling. The plasma frequency is Drude's, unscreened. All electrons are taken to have one mean free path λ, which isn't calculated. Correlations that make electrons heavier are left out.", "These are the figures of the magnetic order that is given, and can change much with that order."], "caution": "The crystal's structure or ground state is in some doubt; see the notes after the results.", "values": {"plasma_frequency_eV": 1.81, "rms_fermi_velocity_1e5_m_per_s": 2.22, "resistivity_times_mean_free_path_1e-16_ohm_m2": 38.8}, "structure": {"cell": {"a": 8.593}, "sites": [["Ba", "3c", 0, 0.5, 0.5], ["Ca", "1b", 0.5, 0.5, 0.5], ["Ca", "8g", 0.2217, 0.2217, 0.2217], ["Mg", "3d", 0.5, 0, 0]], "relaxed_in": "r²SCAN", "starting_structure": "a calculated one from the Alexandria database"}, "ground_state": {"method": "r²SCAN", "program": "dft", "energy_above_hull_meV_per_atom": 77, "magnetic_order": "ferromagnetic"}, "notes_on_the_results": {"notes": ["The mean plasma frequency is 1.18 eV for the majority spin and 1.37 eV for the minority spin, which add in squares. In these sums the two spins have 0.25 and 0.82 states per eV and atom, with root-mean-square velocities of 2.98 and 1.93 × 10⁵ m/s. With one relaxation time, the current's spin polarisation is 15%, in favour of the minority spin.", "The remaining notes are on the crystal's structure and ground state.", "DFT often gives a metal weak moments that the real one lacks, so this one's may not be real."]}, "run_times": {"this_property": ["r²SCAN single point with band energies, 11 runs (15 atoms, 128 k-points, spin-polarised): from 17 s (bands at 14 k-points) to 3.5 min (bands at 320 k-points) on 16 vCPUs, summing to 14 min.", "BoltzTraP2, band interpolation and Boltzmann transport, 6 runs (15 atoms): from 4 s (30 bands, 14 irreducible k-points) to 18 s (30 bands, 650 irreducible k-points) on 4 vCPUs (Intel Xeon), summing to 43 s.", "Together these used 3.7 vCPU-hours."]}}